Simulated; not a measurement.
{"formula": "K2Si4O9", "space_group": "P6_3/m", "property": "Bader charges", "method": {"name": "r²SCAN, with Bader's analysis of the density", "program": "our DFT code", "known_error": "In our tests on over 100 crystals, our DFT code's and VASP's mean charges of an element differed by 0.01 e in the median, and by about 0.3 e at most, in perchlorates, where our DFT code's match a calculation with all the electrons."}, "notes": ["A Bader charge is not an oxidation state: in a salt it's usually smaller, and in an alloy it also counts how the atoms share the space.", "Our own script averages the atoms' charges, and gives any maximum of the density on a bond between two like atoms of a non-metal or metalloid to those atoms.", "The remaining notes are on the crystal's structure and ground state.", "The measured crystal that matches it was made under high pressure, and may be only metastable at normal pressure.", "The gap in r²SCAN is typically 20 to 30% too narrow, by our tests."], "values": {"mean_charges_e": {"K": 0.88, "Si": 3.34, "O": -1.68}, "mean_basin_volumes_Å3": {"K": 18.6, "Si": 2.7, "O": 14.7}}, "structure": {"cell": {"a": 6.615, "c": 9.533}, "sites": [["K", "4f", "1/3", "2/3", 0.0569], ["Si", "2b", 0, 0, 0], ["Si", "6h", 0.3652, 0.1308, 0.25], ["O", "6h", 0.4907, 0.4174, 0.25], ["O", "12i", 0.0214, 0.7898, 0.6061]], "relaxed_in": "r²SCAN", "starting_structure": "a measured one from the Crystallography Open Database"}, "ground_state": {"method": "r²SCAN", "program": "our DFT code", "energy_above_hull_meV_per_atom": 0, "magnetic_order": "none"}, "run_times": {"this_property": ["Our DFT code, r²SCAN single point with Bader charges (30 atoms, 144 k-points): 12 s on 16 vCPUs (AMD EPYC)."]}}